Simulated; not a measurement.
{"formula": "La3IrNSe", "space_group": "P2_1/m", "property": "Mössbauer parameters", "of": {"nucleus": "193Ir"}, "method": {"name": "r²SCAN+rVV10", "program": "dft", "known_error": "These runs use's own PAW data, which differ from the ground state's."}, "notes": ["Spin–orbit coupling is left out, which can move the gradients at and beside Ir. In our tests it moved some heavy elements' by next to nothing, and Bi's in Bi₂Se₃ by over half."], "structure": {"cell": {"a": 8.819, "b": 4.112, "c": 9.366, "beta": 100.17}, "sites": [["La", "2e", 0.0809, 0.25, 0.3558], ["La", "2e", 0.3286, 0.25, 0.9921], ["La", "2e", 0.619, 0.25, 0.3445], ["Ir", "2e", 0.1497, 0.25, 0.6566], ["N", "2e", 0.5873, 0.25, 0.1002], ["Se", "2e", 0.6669, 0.25, 0.7087]], "relaxed_in": "r²SCAN+rVV10", "starting_structure": "a calculated one from the Alexandria database"}, "values": {"sites": {"Ir": {"isomer_shift_mm_per_s": 3.68, "quadrupole_splitting_mm_per_s": -2.84, "Vzz_1e21_V_per_m2": -18.3, "asymmetry": 0.19, "Vzz_axis": "at 40° to its shortest bond (to La)"}}}, "ground_state": {"method": "r²SCAN+rVV10", "program": "dft", "energy_above_hull_meV_per_atom": 123, "magnetic_order": "none"}, "notes_on_the_results": {"notes": ["The parameters are for atoms at rest. Velocities are for the γ ray of 73 keV. The splitting has the sign of eQVzz, for the ground level's tabulated quadrupole moment Q of +751 mb (Stone, IAEA, INDC(NDS)-0833, 2021).", "By Löwdin's projections in the DFT code, Ir's d orbitals hold 8.23 electrons, and dxy + dx²−y² − (dxz + dyz)/2 − dz² is −0.02, with z along the axis of Vzz. These counts move charge from anions to cations, so they compare only between sites with like neighbours, and to about 0.03 electron. A positive imbalance makes Vzz more positive, but uneven p orbitals, which aren't counted, often outweigh it.", "The isomer shift is against Ir metal, from the density at the nucleus by a straight line that is fitted to the measured shifts of 7 sites. So few sites make the known error itself unsure, and five of them are complex ions, which we calculated in salts of our own choice."]}, "run_times": {"this_property": ["r²SCAN+rVV10 single point with electric field gradients (12 atoms, 560 k-points): 2.6 min on 4 vCPUs (Intel Xeon).", "r²SCAN+rVV10 single point with electric field gradients on a coarser k-mesh as a check (12 atoms, 252 k-points): 51 s on 4 vCPUs (Intel Xeon).", "r²SCAN+rVV10 single point (12 atoms, 252 k-points): 20 s on 16 vCPUs (AMD EPYC).", "Together these used 19 vCPU-minutes."]}}